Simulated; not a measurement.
{"formula": "SrCo3(P2O7)2", "space_group": "P2_1/c", "property": "electric field gradients and quadrupole couplings", "method": {"name": "r²SCAN+U (U = 2.3 eV on Co)", "program": "dft", "known_error": "In our tests on 74 crystals, none a known magnet or with a U, 83 quadrupole couplings lay typically 10% from the measured ones, but small ones can be far off, and in four salts with nearly degenerate d orbitals Fe's Mössbauer splittings were mostly 1.6 to 3 times too large."}, "notes": ["The gradients are for atoms at rest. Vzz is the tensor's principal value of largest size. A coupling is the size of eQVzz/h, for the isotope's tabulated quadrupole moment Q (Stone, IAEA, INDC(NDS)-0833, 2021). A site's number counts its element's sites in the structure's order.", "The gradients are those of the magnetic state, whose order, uneven filling of the orbitals or slight distortion can give a site a gradient or an asymmetry that the structure's symmetry forbids. Where it makes a site's atoms differ, the largest is given. An NQR line leaves out the hyperfine field of that order, which would split it.", "The remaining notes are on the crystal's structure and ground state.", "In our tests on oxides, the gap in r²SCAN with a U missed measured ones by 0.5 eV on average, and was about as often too wide as too narrow.", "r²SCAN+U can choose the wrong magnetic order, or give one to a crystal that really has none."], "caution": "Some of these results are doubtful; see the notes after them.", "structure": {"cell": {"a": 7.483, "b": 7.739, "c": 9.539, "beta": 112.11}, "sites": [["Sr", "2a", 0, 0, 0], ["Co", "2b", 0.5, 0, 0], ["Co", "4e", 0.3137, 0.1257, 0.4731], ["P", "4e", 0.1037, 0.0571, 0.7022], ["P", "4e", 0.3889, 0.704, 0.1941], ["O", "4e", 0.098, 0.5164, 0.8051], ["O", "4e", 0.122, 0.1784, 0.5843], ["O", "4e", 0.1832, 0.629, 0.179], ["O", "4e", 0.2295, 0.1161, 0.8642], ["O", "4e", 0.3438, 0.6242, 0.6125], ["O", "4e", 0.4735, 0.5776, 0.1134], ["O", "4e", 0.5003, 0.711, 0.3646]], "relaxed_in": "r²SCAN+U (U = 2.3 eV on Co)", "starting_structure": "a measured one from the Crystallography Open Database"}, "values": {"sites": {"Sr": {"Vzz_1e21_V_per_m2": -4.03, "asymmetry": 0.7, "isotope": "87Sr", "quadrupole_coupling_size_MHz": 29.7, "highest_NQR_line_MHz": 4.75}, "Co1": {"Vzz_1e21_V_per_m2": -8.94, "asymmetry": 0.99, "isotope": "59Co", "quadrupole_coupling_size_MHz": 90.8, "highest_NQR_line_MHz": 17.4}, "Co2": {"Vzz_1e21_V_per_m2": -8.93, "asymmetry": 0.88, "Vzz_axis": "at 87° to its shortest bond (to O)", "isotope": "59Co", "quadrupole_coupling_size_MHz": 90.7, "highest_NQR_line_MHz": 17.8}, "P1": {"Vzz_1e21_V_per_m2": 5.98, "asymmetry": 0.49}, "P2": {"Vzz_1e21_V_per_m2": 5.95, "asymmetry": 0.19}, "O1": {"Vzz_1e21_V_per_m2": 8.64, "asymmetry": 0.28, "isotope": "17O", "quadrupole_coupling_size_MHz": 5.35, "highest_NQR_line_MHz": 1.58}, "O2": {"Vzz_1e21_V_per_m2": 8.47, "asymmetry": 0.65, "isotope": "17O", "quadrupole_coupling_size_MHz": 5.24, "highest_NQR_line_MHz": 1.47}, "O3": {"Vzz_1e21_V_per_m2": 13.3, "asymmetry": 0.45, "isotope": "17O", "quadrupole_coupling_size_MHz": 8.25, "highest_NQR_line_MHz": 2.39}, "O4": {"Vzz_1e21_V_per_m2": 8.58, "asymmetry": 0.41, "isotope": "17O", "quadrupole_coupling_size_MHz": 5.31, "highest_NQR_line_MHz": 1.55}, "O5": {"Vzz_1e21_V_per_m2": 8.8, "asymmetry": 0.52, "isotope": "17O", "quadrupole_coupling_size_MHz": 5.44, "highest_NQR_line_MHz": 1.56}, "O6": {"Vzz_1e21_V_per_m2": 8.39, "asymmetry": 0.95, "isotope": "17O", "quadrupole_coupling_size_MHz": 5.2, "highest_NQR_line_MHz": 1.39}, "O7": {"Vzz_1e21_V_per_m2": 9.59, "asymmetry": 0.58, "isotope": "17O", "quadrupole_coupling_size_MHz": 5.94, "highest_NQR_line_MHz": 1.68}}}, "ground_state": {"method": "r²SCAN+U", "program": "dft", "energy_above_hull_meV_per_atom": 0, "magnetic_order": "antiferromagnetic"}, "notes_on_the_results": {"notes": ["By Löwdin's projections, Co1's d orbitals hold 7.21 electrons, and dxy + dx²−y² − (dxz + dyz)/2 − dz² is −0.33, with z along the axis of Vzz; Co2's d orbitals hold 7.20 electrons, and dxy + dx²−y² − (dxz + dyz)/2 − dz² is −0.43, with z along the axis of Vzz. These counts move charge from anions to cations, so they compare only between sites with like neighbours, and to about 0.03 electron. A positive imbalance makes Vzz more positive, but uneven p orbitals, which aren't counted, often outweigh it.", "Where the asymmetry is near 1, Vzz's sign and axis say little.", "The remaining notes are on the crystal's structure and ground state.", "The electrons with a U may settle in several states, and this is the lowest that a search found in this cell."]}, "run_times": {"this_property": ["r²SCAN+U single point with electric field gradients (44 atoms, 80 k-points, spin-polarised): 2.2 min on 16 vCPUs (AMD EPYC).", "r²SCAN+U single point (44 atoms, 80 k-points, spin-polarised): 2.6 min on 16 vCPUs (AMD EPYC).", "Together these used 77 vCPU-minutes."]}}